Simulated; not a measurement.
{"formula": "Y3Ag4Ge4", "space_group": "Immm", "property": "Bader charges", "method": {"name": "r²SCAN, with Bader's analysis of the density", "program": "our DFT code", "known_error": "In our tests on over 100 crystals, our DFT code's and VASP's mean charges of an element differed by 0.01 e in the median, and by about 0.3 e at most, in perchlorates, where our DFT code's match a calculation with all the electrons."}, "notes": ["Sites are numbered by element in the order of the structure's list, and are given only where an element's atoms differ by 0.05 e or more.", "A Bader charge is not an oxidation state: in a salt it's usually smaller, and in an alloy it also counts how the atoms share the space.", "Our own script averages the atoms' charges, and gives any maximum of the density on a bond between two like atoms of a non-metal or metalloid to those atoms.", "Electrons between the atoms, as in an electride, count as an atom's unless the density has a maximum there."], "structure": {"cell": {"a": 4.318, "b": 7.103, "c": 14.427}, "sites": [["Y", "2a", 0, 0, 0], ["Y", "4j", 0.5, 0, 0.3735], ["Ag", "8l", 0, 0.3031, 0.3304], ["Ge", "4h", 0, 0.1827, 0.5], ["Ge", "4i", 0, 0, 0.2167]], "relaxed_in": "r²SCAN", "starting_structure": "a calculated one from the Materials Cloud three-dimensional crystals database, as copied in the data set Massive Atomic Diversity"}, "values": {"mean_charges_e": {"Y": 1.7, "Ag": -0.41, "Ge": -0.86}, "charges_of_unlike_sites_e": {"Ge1": -1.13, "Ge2": -0.6}, "mean_basin_volumes_Å3": {"Y": 16.3, "Ag": 20.0, "Ge": 23.0}}, "ground_state": {"method": "r²SCAN", "program": "our DFT code", "energy_above_hull_meV_per_atom": 14, "magnetic_order": "none"}, "run_times": {"this_property": ["Our DFT code, r²SCAN single point with Bader charges (11 atoms, 432 k-points): 37 s on 4 vCPUs (AMD EPYC)."]}}